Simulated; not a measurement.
{"formula": "Li2PuCl6", "space_group": "P4_2/mnm", "property": "refractive index and optical absorption", "method": {"name": "r²SCAN by independent particles, moved to HSE06's gap, without excitons, local fields, phonons or spin–orbit coupling", "program": "dft", "known_error": "We have no test on magnets, and in our tests on 54 other crystals with direct gaps over 1.2 eV, it missed the refractive index measured below the gap by 3% on average."}, "notes": ["Spin–orbit coupling, which is left out, splits a partly filled f shell, and may change the gap and this spectrum markedly.", "The onsets share the error of HSE06's gap. We have no test on such magnets, and in our tests on four magnetic dioxides of actinides HSE06 missed the measured gap by 0.3 eV on average.", "Coordinates of k are in the reciprocal axes of the conventional cell.", "The remaining notes are on the crystal's structure and ground state.", "A partly filled 5f shell has several states in r²SCAN, and a calculation can end in one that is up to 0.1 eV per atom above the lowest, with another gap and another ranking of the magnetic orders.", "r²SCAN puts the filled 5f levels of plutonium too high and the empty ones too low, so the real gap may be much wider than r²SCAN's, as it was by 1.5 to 2 eV in our tests of three dioxides.", "r²SCAN can choose the wrong magnetic order, or give one to a crystal that really has none."], "caution": "Some of these results are doubtful; see the notes after them.", "structure": {"cell": {"a": 6.149, "c": 11.531}, "sites": [["Li", "4e", 0, 0, 0.3338], ["Pu", "2a", 0, 0, 0], ["Cl", "4f", 0.302, 0.302, 0], ["Cl", "8j", 0.3033, 0.3033, 0.3299]], "relaxed_in": "r²SCAN", "starting_structure": "a calculated one from the Alexandria database"}, "values": {"refractive_index_at_long_wavelengths": 1.82, "electronic_permittivity": 3.32, "refractive_index_at_589_nm": 1.88, "refractive_index_at_589_nm_by_polarisation": {"across c": 1.87, "along c": 1.91}, "birefringence_at_long_wavelengths": 0.044, "birefringence_at_589_nm": 0.039, "abbe_number": null, "onset_of_direct_absorption_at_1_per_μm_eV": 2.69, "onset_above_band_gap_eV": 0.19, "onset_of_direct_absorption_at_10_per_μm_eV": 4.57, "direct_absorption_at_589_nm_per_μm": 0, "efficiency_of_an_ideal_solar_cell_0.5_μm_thick_by_direct_absorption_percent": 7.6}, "ground_state": {"method": "r²SCAN", "program": "dft", "energy_above_hull_meV_per_atom": 1, "magnetic_order": "ferromagnetic", "kind_of_order_is_decided_in_this_method": false}, "notes_on_the_results": {"notes": ["Every transition is moved up by 1.47 eV, which makes the least direct gap 2.62 eV, as in HSE06. The band gap in HSE06 is 2.51 eV, and without phonons nothing is absorbed between the two.", "The transition across r²SCAN's least direct gap, at a point near k = (0.21, 0.21, 0.5), is forbidden or nearly so: its Kane energy 2|p|²/m is under 0.01 eV. No transition at that point up to 3.0 eV higher has a mean Kane energy of 1 eV.", "Some polarisation reaches 1 per μm at 2.69 eV, and at 2.89 eV all of them do, a spread of 0.20 eV. By axis, it is first reached at 2.69 eV across c and 2.89 eV along c. In between, the strongest absorption falls back to 1.9 per μm, at 2.88 eV.", "Up to 10 eV, the mean ε₂, smoothed by 0.1 eV, has 5 peaks, of which the lowest in energy and the most prominent are 0.39 at 2.8 eV, 1.7 at 6.1 eV, 3.5 at 7.0 eV and 2.7 at 8.6 eV.", "The mean index rises by 0.0788 from 656 to 486 nm, for an Abbe number of 11.2, which doesn't count, since the crystal absorbs at or near those wavelengths.", "Sunlight (AM1.5G) offers 6.1 mA/cm² above the band gap of 2.51 eV, of which a film 500 nm thick on a mirror, with no reflection at its front, absorbs 3.8 by direct transitions. With only the radiative loss of a perfect absorber with that gap, a film's efficiency would be 7.6%. That is as uncertain as the absorption near the edge.", "The shift exceeds the gap that it corrects, so the strength of the absorption near the edge is uncertain. Where that absorption is strong, the index is uncertain too, even at long wavelengths. In a magnet one shift for all transitions is crude, and those within an ion's own shell, which colour many such crystals, are missing. With Pu, spin–orbit coupling could lower the edge by anything from almost nothing to about 1.2 eV, and no value from this spectrum is corrected for that. If p, d or f levels of Pu form a band edge, spin–orbit coupling mixes them, which can brighten a weak or forbidden transition, though not one that parity forbids, and can shrink the spread between polarisations. r²SCAN misplaces the f levels of Pu, so the transitions from or to them are unreliable.", "The remaining notes are on the crystal's structure and ground state.", "The ground state's moments on plutonium are the spins alone, without the orbital moments that spin–orbit coupling brings. The real moments on plutonium, and their order, may be quite different, or they may vanish.", "The magnetic order is undecided, since the lowest states are too close to rank with confidence."]}, "run_times": {"this_property": ["HSE06 single point with band energies, 2 runs (18 atoms, 18 k-points, bands at 8 k-points, spin-polarised): 8.9 to 13 min each on 16 vCPUs (Intel Xeon).", "PBEsol+U single point, 2 runs (18 atoms, 8 k-points, spin-polarised): 18 to 25 s each on 4 vCPUs (Intel Xeon).", "PBEsol+U search for the lowest filling of the orbitals (18 atoms, 8 k-points, spin-polarised, light settings): 3.2 min on 4 vCPUs (Intel Xeon).", "r²SCAN single point with independent-particle optics, 2 runs (18 atoms, 100 k-points, spin-polarised): 54 s (1 k-point for the optics, 51 empty bands) and 5.7 min (104 empty bands, k·p interpolation between the k-points) on 16 vCPUs (Intel Xeon).", "Together these used 7.7 vCPU-hours."]}}